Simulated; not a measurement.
{"formula": "C16H30N2O4", "space_group": "C2", "property": "band gap under pressure", "method": {"name": "r²SCAN+rVV10, from cells of slightly less and more volume with the shape and atoms relaxed, at 0 K", "program": "dft", "known_error": "In our tests of r²SCAN on nine mostly stiff crystals without moments, the gap's dE/d ln V was on average 1.0 eV from the measured one and its dE/dP 7 meV per GPa, though a soft crystal's error per GPa can be many times that."}, "notes": ["Its molecules, chains or layers are only weakly bound to one another, so the modulus, and any slope per GPa, is rough.", "The remaining notes are on the crystal's structure and ground state.", "In a crystal of molecules, the gap in r²SCAN+rVV10 was typically 35 to 45% narrower than by G₀W₀ in our tests."], "values": {"gap_slope_with_pressure_meV_per_GPa": 268, "gap_slope_with_log_volume_eV": -2.82, "least_direct_gap_slope_with_log_volume_eV": -2.82, "hydrostatic_bulk_modulus_GPa": 10.5}, "structure": {"cell": {"a": 18.731, "b": 9.021, "c": 5.153, "beta": 102.68}, "sites": [["C", "4c", 0.0289, 0, 0.4154], ["C", "4c", 0.0287, 0.2796, 0.4162], ["C", "4c", 0.0757, 0.1405, 0.4676], ["C", "4c", 0.1035, 0.8044, 0.2798], ["C", "4c", 0.1187, 0.5193, 0.9931], ["C", "4c", 0.1777, 0.5908, 0.2071], ["C", "4c", 0.2166, 0.4744, 0.4006], ["C", "4c", 0.2327, 0.6775, 0.0904], ["H", "4c", 0.0008, 0.9961, 0.2059], ["H", "4c", 0.001, 0.2839, 0.2055], ["H", "4c", 0.0624, 0.3792, 0.4572], ["H", "4c", 0.0756, 0.4736, 0.0811], ["H", "4c", 0.0874, 0.83, 0.658], ["H", "4c", 0.0946, 0.5974, 0.8375], ["H", "4c", 0.1063, 0.1385, 0.6752], ["H", "4c", 0.1158, 0.1378, 0.3419], ["H", "4c", 0.1431, 0.4284, 0.9022], ["H", "4c", 0.1772, 0.4151, 0.4895], ["H", "4c", 0.2055, 0.756, 0.941], ["H", "4c", 0.2297, 0.2368, 0.7523], ["H", "4c", 0.2354, 0.1001, 0.0017], ["H", "4c", 0.2443, 0.3947, 0.2977], ["H", "4c", 0.2427, 0.0257, 0.4406], ["O", "4c", 0.095, 0.8491, 0.0502], ["O", "4c", 0.1442, 0.6855, 0.38], ["N", "4c", 0.0736, 0.8673, 0.4678]], "relaxed_in": "r²SCAN+rVV10", "starting_structure": "a measured one from the Crystallography Open Database"}, "ground_state": {"method": "r²SCAN+rVV10", "program": "dft", "energy_above_hull_meV_per_atom": 88, "band_gap_eV": 5.57, "magnetic_order": "none"}, "notes_on_the_results": {"notes": ["With 2% less and more volume (steps of 0.02 in ln V), and the shape and atoms relaxed, the pressure changes by +0.23 and −0.19 GPa, which is a bulk modulus of 10.5 GPa. Each 1% of volume changes a by 0.31%, b by 0.45% and c by 0.20%, and the angles too.", "The r²SCAN+rVV10 gap changes by +56 meV when squeezed and by −57 meV when stretched, so dE/d ln V is −2.82 eV and dE/dP is 267.9 meV per GPa.", "The least direct gap changes by +56 meV when squeezed and by −57 meV when stretched, so its dE/d ln V is −2.82 eV and its dE/dP is 267.1 meV per GPa."]}, "run_times": {"this_property": ["r²SCAN+rVV10 relaxation in a fixed cell, 7 runs (52 atoms, 105 k-points): from 15 s (1 step) to 3.1 min (9 steps) on 16 vCPUs, summing to 10 min.", "r²SCAN+rVV10 single point with band energies, 3 runs (52 atoms, 24 k-points, bands at 31 k-points): 10 to 16 s each on 16 vCPUs, summing to 42 s.", "Together these used 2.9 vCPU-hours."]}}